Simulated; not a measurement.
{"formula": "Ho3Ni6Si2", "space_group": "Im-3m", "property": "electron–phonon coupling and superconductivity", "method": {"name": "An attempt at harmonic phonons and their coupling to the electrons by linear response in r²SCAN, without spin–orbit coupling, and then at the isotropic Eliashberg equations, with an assumed μ* of 0.13, the conventional value (arXiv:cond-mat/9604124), which we take at the phonons' root mean square energy", "program": "our DFT code"}, "notes": ["Our DFT code relaxed the crystal again in r²SCAN, where its volume is the same. Linear response gave its harmonic phonons and their coupling to the electrons, on a mesh that stands for a supercell 15 Å wide. The electrons' smearing of 0.4 eV, with which the phonons were calculated, can hide a weak charge-density wave. For the sums over the Fermi surface, the phonons and their coupling were interpolated onto a much denser mesh.", "The 4f moments of Ho, which would break the pairs and could remove any transition, are left out.", "The remaining notes are on the crystal's structure and ground state.", "Ho is calculated as trivalent, with its 4f electrons held in the core, so their moment and levels are left out. Its PAW file is pslibrary's, regenerated with an added f projector that was set by agreement with VASP."], "caution": "Some of these results are doubtful; see the notes after them.", "structure": {"cell": {"a": 8.674}, "sites": [["Ho", "12e", 0.2873, 0, 0], ["Ni", "24h", 0, 0.3302, 0.3302], ["Si", "8c", 0.25, 0.25, 0.25]], "relaxed_in": "r²SCAN", "starting_structure": "a calculated one from the Materials Project"}, "values": {"electron_phonon_coupling_lambda": null, "superconducting_temperature_without_4f_moments_K": null}, "ground_state": {"method": "r²SCAN", "program": "our DFT code", "energy_above_hull_meV_per_atom": 0, "magnetic_order_without_4f_moments": "none"}, "notes_on_the_results": {"notes": ["No value is given. It is a semimetal or a poor metal, with a plasma energy of 1.2 eV in r²SCAN, whose few carriers depend too much on the functional and the mesh.", "The run's numbers follow all the same. They may be far off.", "Coupling: λ = 0.10, with 0.17 states per eV per atom at r²SCAN's Fermi level. The density of states is averaged over much less than 0.1 eV, and a mean over that range differs from it. The phonons that couple have a logarithmic mean of 16.9 meV and a root mean square of 19.5 meV, so λ⟨ω²⟩ = 40 meV². That product goes inversely as the mass of the atoms that move, so it weighs light atoms most, and compares the strength of scattering only between crystals of like masses. The highest phonon is 44.4 meV.", "Phonons under 17.2 meV give half of λ. By wavevector, the 28% of the zone that couples most strongly gives half. The three lowest of the 66 branches give 5%. By the atoms that move, Ho gives 0.04, Ni gives 0.05 and Si gives 0.01.", "Transition: the isotropic Eliashberg equations give none down to 0.1 K with an assumed repulsion of μ* = 0.13, or even 0.10.", "The coupling makes the electrons 1 + λ = 1.10 times as heavy, and with that their heat capacity over the temperature is γ = 4.91 mJ/(mol K²) per formula unit. The bands alone give a plasma energy of E = 1.2 eV and a Fermi speed of v = 0.22 × 10⁶ m/s, in the mean over directions. With no isotropic transition, no gap, penetration depth or coherence length is given.", "With an eighth of the points on the mesh for the Fermi surface, λ comes out 1% lower. The density of states on the mesh for the Fermi surface is 6% below the converged one, so λ is probably about as much too low. The figure that is given for the states at the Fermi level is the converged one, and not the mesh's. The phonons' own mesh wasn't refined."], "on_the_method": {"known_error": "In our tests on 39 superconductors it gave 0.3 to 5.5 times the measured transition temperature, and typically 1.3 times, on 20 its λ was typically 1.5 times the value inferred from experiment, and a few metals that hardly superconduct, or don't, got transitions of up to 12 K, but no crystal in those tests has 4f moments. Those runs had passed the checks that this one failed."}}, "run_times": {"this_property": ["Our DFT code, r²SCAN single point, 2 runs (22 atoms): 16 s (3×3×3 k-mesh) and 64 s (7×7×7 k-mesh) on 4 vCPUs (Intel Xeon).", "Our DFT code, r²SCAN relaxation (22 atoms, 5×5×5 k-mesh, 3 steps): 12 s on 16 vCPUs (Intel Xeon).", "Our DFT code, r²SCAN DFPT electron–phonon coupling with its ground state, Boltzmann resistivity and Eliashberg equations (22 atoms, 4×4×4 k-mesh, 2×2×2 q-mesh, 12×12×12 fine k- and q-mesh): 35 min on 60 vCPUs (Intel Xeon).", "Together these used 35 vCPU-hours."]}}